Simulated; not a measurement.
{"formula": "Y4Al2O9", "space_group": "P2_1/c", "property": "point defect", "of": {"defect": "Mg on Y's site", "site": ["Y", "4e", 0.4092, 0.6326, 0.0587]}, "method": {"name": "HSE06 supercell at one k-point, with the atoms held where r²SCAN left them after a search in PBEsol, and corrected for its size", "program": "VASP 6.6.1, with our DFT code for the band gap and the permittivities, and pydefect 0.10.1 for the correction", "known_error": "Only two deep acceptors' levels were checked, which were 0.06 and 0.13 eV deeper than measured; it binds localised holes less deeply than our study in r²SCAN, by up to 2 eV in the widest gaps."}, "notes": ["This Mg has no valence electron left to give once the defect's charge is −1, so at +1 the further holes are on the host's atoms, some of which may have formed a new bond. Only the nearest neighbours are listed, so longer bonds may be left out.", "The remaining notes are on the crystal's structure and ground state.", "The gap in r²SCAN is typically 20 to 30% too narrow, by our tests."], "caution": "Some of these results are doubtful; see the notes after them.", "values": {"host_band_gap_eV": 6.13, "stable_charges": [1, -1], "transition_levels": [{"charges": "+1/-1", "above_valence_band_eV": 1.04, "below_conduction_band_eV": 5.09}]}, "structure": {"cell": {"a": 7.347, "b": 10.415, "c": 11.135, "beta": 108.35}, "sites": [["Y", "4e", 0.0852, 0.117, 0.4117], ["Y", "4e", 0.2321, 0.6118, 0.7131], ["Y", "4e", 0.2764, 0.0941, 0.8051], ["Y", "4e", 0.4092, 0.6326, 0.0587], ["Al", "4e", 0.0883, 0.6801, 0.3842], ["Al", "4e", 0.4551, 0.1748, 0.1243], ["O", "4e", 0.0258, 0.5244, 0.3293], ["O", "4e", 0.0332, 0.2286, 0.7477], ["O", "4e", 0.1134, 0.7366, 0.5366], ["O", "4e", 0.1891, 0.0033, 0.6064], ["O", "4e", 0.3185, 0.7228, 0.3824], ["O", "4e", 0.3218, 0.2366, 0.9779], ["O", "4e", 0.3334, 0.0002, 0.3911], ["O", "4e", 0.4329, 0.0104, 0.1414], ["O", "4e", 0.4759, 0.2418, 0.7659]], "relaxed_in": "r²SCAN", "starting_structure": "a calculated one from the Materials Project"}, "ground_state": {"method": "r²SCAN", "program": "our DFT code", "energy_above_hull_meV_per_atom": 22, "magnetic_order": "none"}, "notes_on_the_results": {"notes": ["Charges from +3 to −1 were calculated, in a supercell of 120 atoms whose images lie 11.2 Å apart. There, at one mean-value k-point, away from Γ, VASP relaxed 15 defect structures with PBEsol, and then, with r²SCAN, the best at each charge that the defect held. A relaxation stops, often at its first step in the second functional, once it is predicted to gain under 4 meV more in the first or 8 meV in the second, and that gain is counted. One that runs out of steps may have up to 50 meV left. The size correction (after Kumagai and Oba) uses a static permittivity of 12.4 to 14.3 by axis. Of three sites it is on the one that is lowest at a charge of −1, by 0.00 and 0.09 eV in PBEsol. Its other charges were started only there, and on another site its levels may differ. Of the four sites that Y has, only three were calculated.", "VASP then ran HSE06 on three of the defect's structures and on the perfect cell, with the atoms held. Those are the states that were stable in r²SCAN or might become so, and the hybrid hasn't tested any other charge. The valence-band top is the perfect cell's highest level, moved by r²SCAN's step from its k-point to the true top, and the gap of 6.1 eV is HSE06's by our DFT code.", "As the Fermi level rises through the gap, the defect's charge goes from +1 to −1. (+1/−1) lies 1.04 eV above the valence-band top and 5.09 eV below the conduction-band bottom. It takes more than one electron at once (negative U), and there the charge 0 lies 0.11 eV higher.", "Counting from the valence-band top, the study from r²SCAN's energies, in the same gap, has (+1/0) unsettled at 0.34 eV; (0/−1) at 1.56 eV. That study's energy at a charge of 0 isn't plain r²SCAN's, whose self-interaction tends to spread a carrier. The trapped hole's energy is taken from its orbital, as calculated in the same structure without that carrier.", "At a charge of −1, it has 5 O at 2.11 to 2.40 Å, where Y had 7 O at 2.25 to 2.54 Å (of which 2 O are now 2.86 to 3.05 Å away). At a charge of +1, it has 6 O at 1.99 to 2.30 Å, where Y had 7 O at 2.25 to 2.54 Å (of which 1 O is now 3.28 Å away), and lies 0.5 Å off the site, and one O atom has moved 1.1 Å towards the defect's site.", "At a charge of +1, HSE06 leaves a force of 0.9 eV/Å, net of any in the perfect cell, on an atom, so that state might gain up to some tenths of an eV by relaxing. With self-interaction taken out, the study in r²SCAN traps a hole 1.56 eV from the valence-band top, at a charge of 0. Methods can differ by half an eV or more on such a carrier, even on one structure.", "HSE06 often makes so wide a gap too narrow, by a few tenths of an eV or, in the widest, by over 2 eV, so levels may lie further from one edge or both than is given, and one just inside the true gap may be missed.", "Another form of this crystal is 2 meV per atom lower, so this one may be unstable to a distortion that this supercell can't hold."]}, "run_times": {"this_property": ["Our DFT code, r²SCAN single point (60 atoms, 12 k-points): 17 s on 16 vCPUs (AMD EPYC).", "Our DFT code, HSE06 single point with band energies (60 atoms, 6 k-points, bands at 1 k-point): 2.3 min on 32 vCPUs (AMD EPYC).", "Our DFT code, r²SCAN single point with band energies (60 atoms, 36 k-points, bands at 4 k-points): 21 s on 16 vCPUs (AMD EPYC).", "Our DFT code, r²SCAN DFPT Γ-point phonons, permittivity and Born charges with their ground state (60 atoms, 12 k-points, further k-points of its own for the field's response): 6.9 min on 16 vCPUs (AMD EPYC).", "pydefect, finite-size charge corrections, 29 runs: 2 to 5 s each on 4 vCPUs, summing to 84 s.", "Its runs, timed or not, include those on the perfect crystal, and the semilocal search for the defect's structures."]}}